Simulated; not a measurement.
{"case": "Sn in place of Ge at the interface of GaAs on Ge(001)", "method": "The results below are calculated by density functional theory, and not measured. Each follows the name of its functional. The learned potential PET-MAD relaxed 104 starting structures. From its lowest, r²SCAN in our DFT code (PAW, 500 eV, Gaussian smearing of 0.1 eV) relaxed 5 to 0.02 eV/Å on a shifted 3×3 k-mesh, and gave the listed sites' values on 5×5. The cell keeps the clean superlattice's size. HSE06, also in our DFT code, ran on the whole cell at r²SCAN's structures. Its value is its difference from r²SCAN on 2×2, added to r²SCAN's. Taking that on 2×2 with another shift instead moves the energies and shifts that are given by up to 0.01 eV. Band edges are the bulk crystal's in the same functional, placed in the cell by the potential at its atoms. For the lower density, only each region's lowest site, and any undistorted rival of a distorted one, were relaxed again by r²SCAN in a wider cell, with spin where they had it and values on 3×3. The meshes leave a change of under about 0.03 eV between the densities unresolved. A site has spin only where a moment is given. Nothing has spin–orbit coupling.", "check_against_measurements": "Eight partition energies, of B, P and As between Si or Ge and SiGe and of Be and Zn at junctions on GaAs and InP, were compared with values worked out from measured concentrations, after scaling to the measured alloy where that differed. r²SCAN had the preferred side right in all eight and missed them by 0.05 eV (root mean square), and HSE06 by 0.07 eV, against 0.12 eV for guessing no preference. Arsenic was tested only against Ge, and the values on Si are means over two ordered alloys, of which that with 25% Ge gave P no preference. No measurement tested the segregation energies to the interface itself, the shifts, the offsets, any interstitial, any other dopant or host, or any other sort of junction.", "numerical_checks": "In 13 cases at such junctions, r²SCAN single points in VASP came within 0.02 eV of our DFT code's for one segregation energy each and any shift, and a finer k-mesh moved those by up to 0.02 eV. A longer search found no lower site for that energy. In eight more, with Li, Na, Cu, Br, Tl, Pb, Sc and Cd, r²SCAN in VASP came within 0.03 eV.", "limits": "This is one ordered interface at 0 K, with one dopant atom in each cell. It has no steps, dislocations, vacancies, clusters or second phases, which can dominate a real sample, and nothing tests whether so much of the dopant would dissolve.", "interface": "Calculated figures here are r²SCAN's, unless another method is named. The cell is a coherent (001) superlattice of 28 Å of Ge and 28 Å of GaAs, in the diamond and zinc-blende structures, at r²SCAN's lattice constant of Ge (a = 5.676 Å). The GaAs is stretched by 0.2% in the plane. Each interface has one plane of Ge and Ga in a chequered pattern, between a plane of Ge and one of As, which keeps it neutral. In r²SCAN the clean cell has a gap of only 0.23 eV on a k-mesh through Γ, so a small shift of the bands can move charge between the layers. The atoms and the period were relaxed in r²SCAN from the ideal lattice's sites. No other arrangement was tried, and there are no dislocations.", "definitions": "The segregation energy is that of the cell with Sn on the lowest site found at the interface, less that with it on the lowest found in one side's interior, both in place of Ge. It is negative where the dopant prefers the interface, which reaches from about 3.5 Å under the boundary to 3.6 Å over it. The boundary is the height at which Ge, below, meets GaAs. The energies in sites count from that lowest site at the interface. Every cell is neutral and has one dopant, so in an interior too the dopants form a sheet. Its carriers can pass to the other side, 1 to 2 nm away, so that reference isn't a bulk crystal's at a set Fermi level. The shift is the rise that the dopant gives to the bands of GaAs against those of Ge, from the electrostatic potential at each side's deep atoms, followed along its slope to the boundary. Only one of the cell's two interfaces is doped. An offset is the edge of GaAs less that of Ge. Sn was also tried as an interstitial, with DFT only where the potential put that near the lowest. Sites that replace different atoms are compared at the chemical potentials that the crystals Ge and GaAs set. It wasn't tried in place of Ga or As, where it may lie lower.", "dopant_density_in_1e14_per_cm2": 1.55, "segregation_energy_eV": {"from the interior of Ge": {"r2SCAN": -0.2, "HSE06": -0.19}}, "band_offset_shift_eV": {"r2SCAN": -0.01, "HSE06": -0.01}, "lowest_site_at_the_interface": {"relaxed_in": "r2SCAN", "place": "the first atomic layer of Ge", "sort": "in place of Ge", "height_over_the_boundary_A": 0.0, "neighbours": "2 Ge at 2.57 Å and 2 As at 2.62 Å", "replaces_atom": 79}, "band_offsets_eV": {"r2SCAN": {"clean": {"valence": -0.75, "conduction": -0.16}, "doped": {"valence": -0.76, "conduction": -0.17}}, "HSE06": {"clean": {"valence": -0.8, "conduction": -0.23}, "doped": {"valence": -0.81, "conduction": -0.24}}}, "at_a_lower_density_in_r2SCAN": {"dopant_density_in_1e14_per_cm2": 0.78, "segregation_energy_eV": {"from the interior of Ge": -0.2}, "band_offset_shift_eV": -0.01, "neighbours_at_the_interface": "2 Ge at 2.58 Å and 2 As at 2.63 Å"}, "sites": [{"relaxed_in": "r2SCAN", "place": "the interior of Ge", "sort": "in place of Ge", "height_over_the_boundary_A": -15.6, "neighbours": "4 Ge at 2.58 Å", "replaces_atom": 33, "counts_as_the_interface": false, "energy_eV": {"r2SCAN": 0.2, "HSE06": 0.19}}, {"relaxed_in": "r2SCAN", "place": "the seventh atomic layer of Ge", "sort": "in place of Ge", "height_over_the_boundary_A": -8.5, "neighbours": "4 Ge at 2.58 Å", "replaces_atom": 53, "counts_as_the_interface": false, "energy_eV": {"r2SCAN": 0.2}}, {"relaxed_in": "r2SCAN", "place": "the third atomic layer of Ge", "sort": "in place of Ge", "height_over_the_boundary_A": -2.8, "neighbours": "4 Ge at 2.58 Å", "replaces_atom": 69, "counts_as_the_interface": true, "energy_eV": {"r2SCAN": 0.17}, "band_offset_shift_eV": {"r2SCAN": 0.0}}, {"relaxed_in": "r2SCAN", "place": "the second atomic layer of Ge", "sort": "in place of Ge", "height_over_the_boundary_A": -1.4, "neighbours": "1 Ga at 2.54 Å and 3 Ge at 2.57 to 2.58 Å", "replaces_atom": 73, "counts_as_the_interface": true, "energy_eV": {"r2SCAN": 0.32}, "band_offset_shift_eV": {"r2SCAN": -0.01}}, {"relaxed_in": "r2SCAN", "place": "the first atomic layer of Ge", "sort": "in place of Ge", "height_over_the_boundary_A": 0.0, "neighbours": "2 Ge at 2.57 Å and 2 As at 2.62 Å", "replaces_atom": 79, "counts_as_the_interface": true, "energy_eV": {"r2SCAN": 0.0, "HSE06": 0.0}, "band_offset_shift_eV": {"r2SCAN": -0.01, "HSE06": -0.01}}], "change_in_an_electrons_potential_energy": {"about": "In r²SCAN, with the dopant on that lowest site: the median over the other atoms in slices of 4 Å, against the deep atoms of Ge.", "height_over_the_boundary_A": [-25, -22, -18, -14, -10, -6, -2, 2, 6, 10, 14, 18, 22, 26, 28], "eV": [0.0, 0.0, 0.0, 0.0, 0.0, -0.01, -0.01, -0.01, -0.01, -0.01, -0.01, -0.01, 0.0, 0.0, 0.0]}, "structures": {"about": "Cartesian positions in Å, both relaxed in r²SCAN. The doped one has the lowest site at the interface, and began from PET-MAD's relaxed structure. Atoms count from 1.", "cell": [[8.0271, 0.0, 0.0], [0.0, 8.0271, 0.0], [0.0, 0.0, 56.6825]], "boundary_z": 27.61, "clean": ["Ge 1.981 0.001 0.694", "Ge 5.995 4.014 0.694", "Ge 6.045 0.001 0.694", "Ge 2.031 4.014 0.694", "Ge 2.006 2.007 2.114", "Ge 6.020 6.021 2.114", "Ge 2.006 6.021 2.114", "Ge 6.020 2.007 2.114", "Ge 4.013 2.020 3.535", "Ge -0.001 6.034 3.535", "Ge 4.013 6.009 3.535", "Ge -0.001 1.995 3.535", "Ge -0.001 0.001 4.963", "Ge 4.013 4.015 4.963", "Ge 4.013 0.001 4.942", "Ge -0.001 4.015 4.942", "Ge 2.011 0.001 6.373", "Ge 6.024 4.015 6.373", "Ge 6.015 0.001 6.373", "Ge 2.001 4.015 6.373", "Ge 2.006 2.008 7.792", "Ge 6.020 6.022 7.792", "Ge 2.006 6.022 7.792", "Ge 6.020 2.008 7.792", "Ge 4.013 2.010 9.212", "Ge -0.001 6.024 9.212", "Ge 4.013 6.020 9.212", "Ge -0.001 2.007 9.212", "Ge -0.001 0.002 10.633", "Ge 4.013 4.015 10.633", "Ge 4.013 0.002 10.630", "Ge -0.001 4.015 10.630", "Ge 2.006 0.002 12.051", "Ge 6.020 4.015 12.051", "Ge 6.019 0.002 12.051", "Ge 2.005 4.015 12.052", "Ge 2.006 2.009 13.471", "Ge 6.019 6.022 13.471", "Ge 2.006 6.022 13.471", "Ge 6.019 2.009 13.471", "Ge 4.013 2.008 14.891", "Ge -0.001 6.021 14.891", "Ge 4.013 6.023 14.891", "Ge -0.001 2.009 14.891", "Ge -0.001 0.002 16.309", "Ge 4.013 4.015 16.309", "Ge 4.013 0.002 16.312", "Ge -0.001 4.015 16.312", "Ge 2.004 0.002 17.730", "Ge 6.017 4.015 17.730", "Ge 6.021 0.002 17.730", "Ge 2.008 4.015 17.730", "Ge 2.006 2.008 19.150", "Ge 6.019 6.022 19.150", "Ge 2.006 6.022 19.150", "Ge 6.019 2.008 19.150", "Ge 4.013 2.003 20.569", "Ge -0.001 6.017 20.569", "Ge 4.013 6.026 20.569", "Ge -0.001 2.013 20.569", "Ge -0.001 0.001 21.979", "Ge 4.013 4.015 21.979", "Ge 4.012 0.001 22.000", "Ge -0.001 4.015 22.000", "Ge 1.993 0.001 23.407", "Ge 6.007 4.014 23.407", "Ge 6.032 0.001 23.407", "Ge 2.018 4.014 23.407", "Ge 2.006 2.007 24.828", "Ge 6.019 6.021 24.828", "Ge 2.006 6.021 24.828", "Ge 6.019 2.007 24.828", "Ge 4.012 2.032 26.247", "Ge -0.001 6.046 26.247", "Ge 4.012 5.996 26.247", "Ge -0.001 1.982 26.247", "Ga -0.001 0.000 27.627", "Ga 4.013 4.014 27.627", "Ge 4.013 0.000 27.606", "Ge -0.001 4.014 27.606", "As 2.015 0.000 29.082", "As 6.029 4.013 29.082", "As 6.010 0.000 29.082", "As 1.997 4.013 29.082", "Ga 2.006 2.007 30.497", "Ga 6.020 6.020 30.497", "Ga 2.006 6.020 30.497", "Ga 6.019 2.006 30.497", "As 4.013 2.020 31.912", "As -0.001 6.034 31.912", "As 4.013 6.005 31.911", "As -0.001 1.992 31.912", "Ga -0.001 -0.001 33.339", "Ga 4.013 4.013 33.339", "Ga 4.013 -0.001 33.315", "Ga -0.001 4.013 33.315", "As 2.012 -0.001 34.741", "As 6.025 4.013 34.741", "As 6.014 -0.001 34.741", "As 2.001 4.013 34.741", "Ga 2.006 2.006 36.155", "Ga 6.020 6.019 36.155", "Ga 2.006 6.019 36.155", "Ga 6.020 2.006 36.155", "As 4.013 2.007 37.570", "As -0.001 6.021 37.570", "As 4.013 6.017 37.570", "As -0.001 2.004 37.570", "Ga 0.000 -0.001 38.985", "Ga 4.013 4.012 38.985", "Ga 4.013 -0.001 38.982", "Ga 0.000 4.012 38.982", "As 2.007 -0.001 40.398", "As 6.020 4.012 40.398", "As 6.019 -0.001 40.398", "As 2.006 4.012 40.398", "Ga 2.007 2.005 41.812", "Ga 6.020 6.019 41.812", "Ga 2.007 6.019 41.812", "Ga 6.020 2.005 41.812", "As 4.013 2.005 43.226", "As 0.000 6.018 43.226", "As 4.013 6.019 43.226", "As 0.000 2.006 43.226", "Ga 0.000 -0.001 44.639", "Ga 4.013 4.012 44.639", "Ga 4.013 -0.002 44.641", "Ga 0.000 4.012 44.641", "As 2.005 -0.001 46.054", "As 6.019 4.012 46.054", "As 6.022 -0.001 46.054", "As 2.008 4.012 46.054", "Ga 2.007 2.005 47.468", "Ga 6.020 6.019 47.468", "Ga 2.007 6.019 47.468", "Ga 6.020 2.005 47.468", "As 4.013 2.000 48.882", "As 0.000 6.014 48.882", "As 4.013 6.025 48.882", "As 0.000 2.011 48.882", "Ga 0.000 -0.001 50.284", "Ga 4.013 4.013 50.284", "Ga 4.013 -0.001 50.309", "Ga 0.000 4.013 50.309", "As 1.992 -0.001 51.712", "As 6.006 4.013 51.712", "As 6.034 -0.001 51.712", "As 2.021 4.013 51.712", "Ga 2.006 2.006 53.127", "Ga 6.020 6.020 53.127", "Ga 2.006 6.020 53.127", "Ga 6.020 2.006 53.127", "As 4.013 1.998 54.542", "As 0.000 6.011 54.542", "As 4.013 6.029 54.542", "As 0.000 2.016 54.542", "Ga 0.000 0.000 55.997", "Ga 4.013 4.014 55.997", "Ge 4.013 0.000 56.018", "Ge 0.000 4.014 56.018"], "doped": ["Ge 1.987 -0.034 0.648", "Ge 6.001 3.979 0.648", "Ge 6.051 -0.034 0.648", "Ge 2.037 3.979 0.648", "Ge 2.012 1.972 2.065", "Ge 6.026 5.986 2.065", "Ge 2.012 5.986 2.065", "Ge 6.026 1.972 2.065", "Ge 4.019 1.984 3.483", "Ge 0.005 5.997 3.483", "Ge 4.019 5.972 3.483", "Ge 0.005 1.959 3.483", "Ge 0.005 -0.036 4.909", "Ge 4.019 3.978 4.909", "Ge 4.019 -0.036 4.887", "Ge 0.005 3.978 4.888", "Ge 2.017 -0.037 6.316", "Ge 6.030 3.977 6.316", "Ge 6.020 -0.037 6.316", "Ge 2.007 3.977 6.316", "Ge 2.012 1.970 7.733", "Ge 6.025 5.984 7.733", "Ge 2.012 5.984 7.733", "Ge 6.025 1.970 7.733", "Ge 4.019 1.971 9.150", "Ge 0.005 5.985 9.149", "Ge 4.019 5.981 9.150", "Ge 0.005 1.966 9.149", "Ge 0.005 -0.038 10.569", "Ge 4.019 3.976 10.569", "Ge 4.019 -0.038 10.567", "Ge 0.005 3.976 10.564", "Ge 2.012 -0.039 11.985", "Ge 6.027 3.975 11.983", "Ge 6.026 -0.039 11.985", "Ge 2.010 3.975 11.983", "Ge 2.011 1.969 13.401", "Ge 6.027 5.980 13.401", "Ge 2.011 5.980 13.401", "Ge 6.027 1.969 13.401", "Ge 4.019 1.969 14.816", "Ge 0.005 5.980 14.821", "Ge 4.019 5.979 14.816", "Ge 0.005 1.969 14.821", "Ge 0.005 -0.039 16.236", "Ge 4.019 3.974 16.236", "Ge 4.019 -0.039 16.229", "Ge 0.005 3.974 16.242", "Ge 2.016 -0.040 17.648", "Ge 6.022 3.974 17.657", "Ge 6.022 -0.039 17.648", "Ge 2.016 3.973 17.657", "Ge 2.017 1.962 19.070", "Ge 6.021 5.986 19.069", "Ge 2.017 5.985 19.070", "Ge 6.021 1.962 19.070", "Ge 4.019 1.961 20.497", "Ge 0.005 5.987 20.477", "Ge 4.020 5.987 20.497", "Ge 0.006 1.960 20.477", "Ge 0.006 -0.040 21.906", "Ge 4.019 3.974 21.906", "Ge 4.019 -0.040 21.932", "Ge 0.005 3.974 21.876", "Ge 1.998 -0.039 23.341", "Ge 6.041 3.974 23.302", "Ge 6.040 -0.039 23.340", "Ge 1.997 3.975 23.300", "Ge 1.992 1.988 24.739", "Ge 6.047 5.962 24.740", "Ge 1.992 5.961 24.740", "Ge 6.047 1.987 24.740", "Ge 4.019 2.084 26.109", "Ge 0.006 6.007 26.198", "Ge 4.020 5.865 26.108", "Ge 0.007 1.942 26.198", "Ga 0.007 -0.039 27.597", "Ga 4.020 3.975 27.584", "Sn 4.019 -0.039 27.563", "Ge 0.006 3.975 27.563", "As 1.929 -0.037 29.138", "As 6.036 3.977 29.047", "As 6.111 -0.037 29.136", "As 2.003 3.976 29.047", "Ga 1.992 1.991 30.502", "Ga 6.049 5.964 30.500", "Ga 1.992 5.962 30.503", "Ga 6.048 1.992 30.503", "As 4.020 1.988 31.892", "As 0.006 5.973 31.936", "As 4.021 5.967 31.891", "As 0.007 1.983 31.937", "Ga 0.007 -0.036 33.331", "Ga 4.020 3.978 33.326", "Ga 4.020 -0.036 33.296", "Ga 0.006 3.978 33.355", "As 2.022 -0.035 34.729", "As 6.020 3.979 34.748", "As 6.019 -0.035 34.729", "As 2.021 3.979 34.748", "Ga 2.019 1.968 36.150", "Ga 6.022 5.990 36.150", "Ga 2.019 5.990 36.150", "Ga 6.022 1.968 36.150", "As 4.020 1.970 37.566", "As 0.007 5.990 37.556", "As 4.020 5.989 37.566", "As 0.007 1.969 37.556", "Ga 0.007 -0.034 38.972", "Ga 4.020 3.980 38.973", "Ga 4.020 -0.034 38.979", "Ga 0.007 3.980 38.966", "As 2.012 -0.033 40.386", "As 6.029 3.981 40.382", "As 6.029 -0.033 40.386", "As 2.012 3.981 40.382", "Ga 2.012 1.975 41.795", "Ga 6.028 5.987 41.795", "Ga 2.012 5.987 41.795", "Ga 6.028 1.975 41.795", "As 4.020 1.975 43.205", "As 0.006 5.987 43.208", "As 4.020 5.988 43.205", "As 0.006 1.976 43.208", "Ga 0.006 -0.032 44.617", "Ga 4.020 3.981 44.616", "Ga 4.020 -0.032 44.618", "Ga 0.006 3.981 44.621", "As 2.011 -0.032 46.029", "As 6.024 3.982 46.030", "As 6.028 -0.032 46.029", "As 2.015 3.982 46.030", "Ga 2.013 1.975 47.441", "Ga 6.026 5.989 47.441", "Ga 2.013 5.989 47.441", "Ga 6.026 1.975 47.441", "As 4.019 1.969 48.852", "As 0.006 5.983 48.852", "As 4.019 5.994 48.852", "As 0.006 1.980 48.852", "Ga 0.005 -0.032 50.251", "Ga 4.019 3.981 50.251", "Ga 4.019 -0.032 50.277", "Ga 0.005 3.981 50.276", "As 1.998 -0.032 51.677", "As 6.011 3.981 51.676", "As 6.040 -0.032 51.677", "As 2.026 3.981 51.676", "Ga 2.012 1.974 53.088", "Ga 6.026 5.988 53.088", "Ga 2.012 5.988 53.088", "Ga 6.026 1.974 53.088", "As 4.019 1.964 54.500", "As 0.005 5.978 54.500", "As 4.019 5.996 54.500", "As 0.005 1.983 54.501", "Ga 0.005 -0.034 55.953", "Ga 4.019 3.980 55.953", "Ge 4.019 -0.033 55.974", "Ge 0.005 3.980 55.974"]}, "run_times": ["r²SCAN relaxation in our DFT code, 6 runs (160 atoms): 316 to 459 s each on 16 vCPUs (AMD EPYC, Intel Xeon).", "search of the dopant's sites with the learned potential PET-MAD (160 atoms): 325 s on 16 vCPUs (AMD EPYC).", "r²SCAN single point in our DFT code, 9 runs (160 to 320 atoms): 277 to 579 s each on 32 vCPUs (AMD EPYC).", "HSE06 single point in our DFT code, 6 runs (160 atoms): 139 to 211 s each on 32 vCPUs (AMD EPYC).", "r²SCAN single point in our DFT code, 6 runs (160 atoms): 86 to 191 s each on 16 vCPUs (AMD EPYC).", "HSE06 single point in our DFT code, 3 runs (160 atoms): 4,331 to 7,810 s each on 60 vCPUs (Intel Xeon).", "r²SCAN relaxation in our DFT code, 3 runs (320 atoms): 435 to 500 s each on 32 vCPUs (AMD EPYC).", "r²SCAN band edges of a bulk crystal in our DFT code, 4 runs (2 atoms): 4 to 8 s each on 16 vCPUs (AMD EPYC).", "HSE06 band edges of a bulk crystal in our DFT code, 2 runs (2 atoms): 6 to 7 s each on 16 vCPUs (AMD EPYC)."]}